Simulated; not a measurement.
{"material": "amorphous SiO₂/largely crystalline HfO₂ with an oxide layer of 50% La and 50% Ra", "family": "dipole layers between amorphous silica and largely crystalline hafnia", "design": {"dopant": "La", "codopant": "Ra", "share": 50}, "added_cations_1e14_per_cm2": {"La": 3.63, "Ra": 3.63}, "method": "Learned potentials made this structure. NEP89 quenched the two films, and PET-MAD relaxed them, and then, with every mass set to 25 u, melted the middle of the stack at 5000 K, held it at 3200 K for 4.5 ps, cooled it to 1400 K in 9 ps and then to 100 K, and relaxed it. r²SCAN at 500 eV (PAW, Γ point, dipole correction) then relaxed it for up to 12 steps, towards 0.12 eV/Å. Atoms tagged 0 stayed where the potentials put them, and those tagged 2 moved as one body. The undoped stacks' and crystalline oxides' values were calculated beforehand in the DFT code, with the same PAW files. A threshold shift is the vacuum step of a blank, which is the same stack with a layer of HfO₂, less this stack's.", "check_against_measurements": "This method missed its check: for six elements, differences between mean shifts were 0.32 V off, where 0.25 was allowed and predicting no change gives 0.44. That supports a large change's direction, and not its size. The other quantities are unchecked. No measured shift was compared for Ra.", "limits": "There is no silicon channel, gate metal or fixed charge, and the layer was put at the interface by hand. The potentials have no explicit long-range electrostatics. PET-MAD's energies favour large dipoles more than r²SCAN's do, so it probably exaggerates differences between layers. The slab's free faces can set its gap. The melt's height is fixed by an assumed volume for each oxide, which the added thickness mostly repeats.", "note": "This is one small glass. Its step scatters from glass to glass by 0.6 to 1.2 V, depending on the layer, so only the mean of many is a prediction. A state's shares are as the DFT code divides it among the atoms, and another division would give other shares.", "zero_of_the_shifts": "The blank only adds HfO₂ to HfO₂, which should shift nothing, yet its vacuum step lies 0.26 ± 0.05 V from that of the stack with no layer, for an unknown cause. So the zero of these shifts is unsure by about that much, and those from the blank were mostly more negative than the measured ones.", "threshold_shift_of_all_cells_V": {"mean": -1.103, "standard_error": 0.084, "cells": 127, "mean_from_the_stack_with_no_layer": -0.842}, "r2SCAN": {"vacuum_step_hafnia_less_silica_eV": -0.369, "slab_gap_eV": 3.664, "highest_filled_state_shares": {"Si": 0.02, "O": 0.96, "Hf": 0.01, "Ra": 0.01, "La": 0.01}, "lowest_empty_state_shares": {"Si": 0.0, "O": 0.04, "Hf": 0.0, "Ra": 0.0, "La": 0.96}, "threshold_shift_V": -1.936, "largest_force_left_eV_per_angstrom": 0.061, "dopants": {"La": {"effective_coordination_number": 5.18, "oxygen_bond_angstrom": 2.422, "share_of_its_oxygens_on_Si": 0.57, "share_of_its_oxygens_on_Hf": 0.48}, "Ra": {"effective_coordination_number": 5.91, "oxygen_bond_angstrom": 2.783, "share_of_its_oxygens_on_Si": 0.6, "share_of_its_oxygens_on_Hf": 0.5}}, "Si_O_Si_bridges": 41, "oxygens_on_one_Si": 14, "O_O_bonds": 0}, "structure_from_the_learned_potentials": {"cell_angstrom": [10.5, 10.5, 30.0], "elements": "Si O Si Si Si O O Si O O Si O O O O O Si O Si O O O O Si O Si Si O O O O Si O O O Si Si Si O O O Si Si Si Si O Si O O O O O O Si O O Si O O O O O O O O O Si O O Si O O Hf Hf O O O O Hf O Hf O O O O O O O Hf O O O O Hf Hf O O O Hf Hf O O Hf Hf O O O Hf O O O O O O O Hf Hf O Hf O O O O O O O O Hf O Hf O Hf Hf O O Hf O Hf O Hf O Hf Hf O O Ra O La Ra O O O La O La Ra O Ra O O La O", "tags": "000101000001100001110101011000110100001110110110101011000011010011101011212221211122111211212222122122212211221122212211112211121211211221221111111111111111111111", "positions_angstrom": [[4.517, 4.554, 6.384], [3.075, 4.313, 7.077], [4.161, 9.939, 6.401], [4.65, 5.569, 13.655], [8.043, 7.101, 6.466], [0.662, 9.847, 13.676], [4.951, 3.144, 5.727], [3.866, 0.668, 8.882], [1.1, 3.578, 8.744], [8.564, 9.489, 8.832], [5.426, 1.963, 6.744], [7.647, 9.814, 11.312], [5.502, 5.322, 12.244], [9.339, 2.092, 8.472], [1.422, 2.11, 6.636], [8.844, 5.83, 5.87], [1.598, 0.598, 7.217], [4.057, 0.656, 10.504], [0.233, 9.419, 15.229], [3.844, 1.398, 13.068], [9.036, 8.365, 6.528], [5.756, 5.876, 9.832], [6.899, 2.22, 7.31], [4.535, 5.49, 10.881], [2.257, 0.732, 8.696], [4.088, 7.995, 12.168], [6.812, 9.067, 12.475], [7.51, 6.721, 7.964], [4.508, 1.939, 8.098], [8.569, 0.456, 6.575], [9.09, 3.814, 14.134], [9.832, 2.326, 14.357], [5.689, 4.797, 7.49], [8.749, 6.306, 14.884], [2.621, 10.382, 6.181], [6.006, 6.187, 8.263], [9.541, 4.578, 6.585], [8.461, 1.982, 7.091], [1.634, 0.988, 11.84], [3.2, 9.34, 12.231], [5.587, 8.36, 11.702], [9.264, 9.726, 7.365], [8.174, 7.828, 14.668], [0.241, 0.278, 12.416], [1.624, 3.633, 7.191], [9.118, 7.651, 10.585], [8.903, 9.239, 10.412], [5.227, 0.574, 5.929], [5.582, 5.182, 14.871], [0.638, 4.596, 6.326], [4.204, 7.207, 13.622], [5.017, 7.252, 7.542], [10.16, 10.033, 11.101], [3.233, 0.465, 11.929], [9.304, 4.631, 8.219], [4.519, 5.859, 5.393], [5.155, 7.275, 5.916], [0.322, 10.137, 7.41], [3.607, 6.845, 11.119], [3.284, 4.716, 13.642], [6.736, 7.377, 5.532], [0.916, 2.585, 14.377], [4.384, 8.617, 5.494], [4.37, 9.854, 8.04], [9.643, 1.387, 12.979], [9.857, 3.806, 10.663], [9.958, 5.242, 14.41], [8.979, 3.137, 6.069], [0.577, 0.089, 16.291], [10.008, 3.449, 9.104], [6.298, 9.971, 13.697], [10.466, 5.575, 12.892], [3.717, 2.899, 23.087], [1.867, 6.66, 20.461], [8.96, 1.488, 22.602], [3.719, 1.527, 24.562], [1.97, 4.017, 22.785], [5.645, 7.712, 18.722], [0.218, 2.902, 23.083], [8.822, 7.999, 18.897], [5.623, 1.307, 20.579], [3.486, 5.325, 20.312], [5.466, 1.488, 22.601], [3.715, 6.786, 24.532], [2.201, 7.584, 18.657], [0.229, 7.883, 20.918], [7.774, 7.842, 13.067], [1.972, 9.273, 22.773], [5.496, 6.521, 20.421], [8.664, 2.557, 18.818], [7.218, 4.347, 24.606], [8.424, 5.407, 18.597], [3.714, 4.344, 24.607], [0.221, 8.157, 23.054], [5.466, 5.495, 24.171], [8.966, 4.014, 22.791], [0.203, 0.16, 20.369], [3.723, 9.583, 24.592], [8.97, 0.232, 24.179], [3.828, 8.929, 18.871], [5.465, 4.015, 22.795], [0.22, 4.347, 24.6], [7.22, 8.153, 23.058], [3.838, 3.758, 19.068], [0.217, 6.787, 24.525], [5.463, 6.742, 22.579], [2.507, 10.377, 19.208], [8.977, 6.582, 20.339], [5.475, 9.271, 22.776], [1.97, 6.746, 22.575], [6.894, 10.016, 17.319], [3.274, 4.207, 17.264], [7.215, 1.529, 24.563], [0.222, 9.584, 24.592], [0.219, 1.528, 24.552], [9.067, 1.309, 20.433], [3.722, 8.154, 23.055], [7.215, 6.787, 24.534], [7.691, 1.54, 17.126], [3.79, 7.924, 20.804], [5.547, 5.089, 18.837], [3.767, 2.342, 20.904], [8.962, 6.743, 22.576], [7.224, 9.584, 24.597], [7.22, 5.386, 20.786], [5.557, 2.496, 18.95], [8.762, 0.19, 18.589], [1.969, 5.495, 24.164], [8.957, 1.715, 15.591], [7.215, 2.9, 23.088], [7.221, 2.658, 20.978], [5.757, 9.725, 15.795], [8.967, 5.494, 24.166], [0.28, 5.54, 19.999], [7.131, 7.906, 20.891], [5.472, 0.232, 24.18], [1.973, 1.49, 22.6], [7.191, 3.917, 19.34], [8.97, 9.272, 22.774], [1.973, 0.233, 24.177], [7.381, 0.14, 20.736], [1.816, 1.412, 20.47], [7.236, 9.253, 19.252], [7.169, 3.516, 17.067], [4.101, 9.258, 16.771], [0.126, 4.059, 17.917], [0.185, 2.624, 20.95], [1.771, 3.733, 12.215], [2.791, 1.744, 16.088], [3.574, 4.24, 10.772], [5.248, 10.179, 19.538], [0.545, 5.131, 15.539], [8.657, 5.747, 11.401], [5.935, 1.242, 15.809], [0.279, 9.318, 18.454], [6.215, 2.352, 13.509], [9.097, 9.084, 15.046], [2.728, 6.535, 16.098], [6.814, 7.907, 15.54], [2.115, 2.587, 18.893], [6.749, 5.777, 16.839], [0.826, 8.078, 15.829]]}, "structure_after_r2SCAN": {"cell_angstrom": [10.5, 10.5, 30.0], "elements": "Si O Si Si Si O O Si O O Si O O O O O Si O Si O O O O Si O Si Si O O O O Si O O O Si Si Si O O O Si Si Si Si O Si O O O O O O Si O O Si O O O O O O O O O Si O O Si O O Hf Hf O O O O Hf O Hf O O O O O O O Hf O O O O Hf Hf O O O Hf Hf O O Hf Hf O O O Hf O O O O O O O Hf Hf O Hf O O O O O O O O Hf O Hf O Hf Hf O O Hf O Hf O Hf O Hf Hf O O Ra O La Ra O O O La O La Ra O Ra O O La O", "tags": "000101000001100001110101011000110100001110110110101011000011010011101011212221211122111211212222122122212211221122212211112211121211211221221111111111111111111111", "positions_angstrom": [[4.517, 4.554, 6.384], [3.075, 4.313, 7.077], [4.161, 9.939, 6.401], [4.868, 5.521, 13.579], [8.043, 7.101, 6.466], [0.778, 9.68, 13.5], [4.951, 3.144, 5.727], [3.866, 0.668, 8.882], [1.1, 3.578, 8.744], [8.564, 9.489, 8.832], [5.426, 1.963, 6.744], [7.825, 9.798, 11.297], [5.63, 5.223, 12.142], [9.339, 2.092, 8.472], [1.422, 2.11, 6.636], [8.844, 5.83, 5.87], [1.598, 0.598, 7.217], [4.136, 0.605, 10.47], [0.361, 9.257, 15.058], [3.946, 1.467, 12.998], [9.036, 8.365, 6.528], [5.775, 5.889, 9.807], [6.899, 2.22, 7.31], [4.582, 5.458, 10.851], [2.257, 0.732, 8.696], [4.263, 7.97, 12.143], [6.921, 9.008, 12.361], [7.51, 6.721, 7.964], [4.508, 1.939, 8.098], [8.569, 0.456, 6.575], [9.225, 3.645, 13.978], [9.965, 2.154, 14.223], [5.689, 4.797, 7.49], [8.856, 6.134, 14.601], [2.621, 10.382, 6.181], [6.006, 6.187, 8.263], [9.541, 4.578, 6.585], [8.461, 1.982, 7.091], [1.78, 0.892, 11.766], [3.408, 9.332, 12.306], [5.704, 8.362, 11.522], [9.264, 9.726, 7.365], [8.295, 7.666, 14.491], [0.385, 0.161, 12.277], [1.624, 3.633, 7.191], [9.226, 7.593, 10.488], [9.022, 9.179, 10.365], [5.227, 0.574, 5.929], [5.812, 5.048, 14.753], [0.638, 4.596, 6.326], [4.507, 7.176, 13.578], [5.017, 7.252, 7.542], [10.34, 9.949, 10.929], [3.378, 0.439, 11.926], [9.304, 4.631, 8.219], [4.519, 5.859, 5.393], [5.155, 7.275, 5.916], [0.322, 10.137, 7.41], [3.69, 6.823, 11.146], [3.457, 4.74, 13.558], [6.736, 7.377, 5.532], [1.04, 2.429, 14.332], [4.384, 8.617, 5.494], [4.37, 9.854, 8.04], [9.803, 1.274, 12.815], [9.79, 3.737, 10.648], [10.097, 5.061, 14.281], [8.979, 3.137, 6.069], [0.687, -0.08, 16.122], [10.008, 3.449, 9.104], [6.396, 9.862, 13.602], [10.685, 5.402, 12.799], [4.04, 2.507, 22.85], [2.165, 6.273, 20.234], [9.283, 1.096, 22.364], [4.042, 1.135, 24.324], [2.293, 3.625, 22.548], [5.957, 7.333, 18.477], [0.541, 2.51, 22.845], [9.103, 7.642, 18.66], [5.943, 0.942, 20.346], [3.757, 4.934, 20.06], [5.788, 1.096, 22.364], [4.038, 6.394, 24.295], [2.477, 7.24, 18.46], [0.535, 7.519, 20.683], [7.833, 7.731, 12.91], [2.295, 8.882, 22.536], [5.815, 6.166, 20.21], [8.948, 2.206, 18.584], [7.54, 3.955, 24.368], [8.758, 5.062, 18.403], [4.037, 3.952, 24.37], [0.543, 7.765, 22.816], [5.788, 5.103, 23.934], [9.289, 3.622, 22.553], [0.499, -0.191, 20.117], [4.046, 9.191, 24.354], [9.293, -0.16, 23.942], [4.1, 8.566, 18.675], [5.788, 3.623, 22.558], [0.542, 3.955, 24.363], [7.543, 7.761, 22.82], [4.173, 3.388, 18.812], [0.54, 6.395, 24.288], [5.786, 6.35, 22.342], [2.788, 9.984, 19.014], [9.308, 6.218, 20.104], [5.798, 8.879, 22.539], [2.292, 6.354, 22.338], [7.088, 9.743, 17.158], [3.573, 3.897, 17.064], [7.538, 1.137, 24.325], [0.544, 9.192, 24.354], [0.542, 1.136, 24.315], [9.369, 0.946, 20.193], [4.044, 7.762, 22.818], [7.538, 6.395, 24.296], [7.835, 1.276, 16.991], [4.111, 7.53, 20.59], [5.867, 4.718, 18.684], [4.104, 1.979, 20.67], [9.284, 6.351, 22.338], [7.547, 9.192, 24.359], [7.551, 5.031, 20.6], [5.943, 2.085, 18.678], [9.022, -0.174, 18.382], [2.292, 5.103, 23.926], [9.014, 1.486, 15.361], [7.538, 2.509, 22.851], [7.537, 2.299, 20.755], [5.911, 9.5, 15.659], [9.29, 5.103, 23.929], [0.587, 5.163, 19.796], [7.429, 7.545, 20.66], [5.795, -0.159, 23.943], [2.296, 1.098, 22.362], [7.534, 3.594, 19.135], [9.293, 8.88, 22.537], [2.296, -0.159, 23.94], [7.689, -0.221, 20.534], [2.131, 1.04, 20.233], [7.534, 8.913, 19.033], [7.424, 3.278, 16.856], [4.274, 8.972, 16.605], [0.473, 3.627, 17.704], [0.506, 2.253, 20.699], [2.001, 3.584, 12.264], [3.012, 1.352, 15.956], [3.611, 4.232, 10.66], [5.526, 9.774, 19.402], [0.594, 4.986, 15.474], [8.786, 5.714, 11.428], [6.034, 1.006, 15.762], [0.558, 8.95, 18.211], [6.471, 2.336, 13.646], [9.237, 8.904, 14.844], [2.862, 6.262, 15.938], [6.981, 7.708, 15.411], [2.486, 2.161, 18.642], [7.036, 5.562, 16.72], [0.986, 7.939, 15.675]]}, "run_times": ["melt and quench of 2 cells with the learned potential PET-MAD, 64 runs (162 atoms): 2,928 to 5,736 s each on 4 vCPUs (AMD EPYC, Intel Xeon).", "r²SCAN relaxation, 128 runs (162 atoms): 255 to 2,929 s each on 16 vCPUs (AMD EPYC, Intel Xeon).", "HSE06 single point, 4 runs (162 atoms): 498 to 577 s each on 16 vCPUs (AMD EPYC)."]}